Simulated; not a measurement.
{"formula": "ZnTeF6", "space_group": "R-3", "property": "elastic stiffness", "method": {"name": "r²SCAN, from the stresses under strains of about 1% with the atoms relaxed, at 0 K", "program": "dft", "known_error": "In our tests of r²SCAN on semiconductors and insulators without moments, the bulk modulus was typically 6% from the measured one (167 crystals), and the shear modulus 4%, mostly too high (57)."}, "notes": ["The constants are the independent ones, in Voigt's notation, with x along a and y in the plane of a and b.", "The first three moduli are a polycrystal's, as Hill's means of Reuss's and Voigt's bounds, and they give the sound speeds and the Debye temperature. The hydrostatic bulk modulus is a single crystal's, in the limit of zero pressure. The minimum conductivity is Cahill's estimate of what vibrations alone would carry in the same solid fully disordered, at high temperature, and isn't the crystal's.", "An elastically stable crystal can still have unstable vibrations.", "The values leave out spin–orbit coupling.", "The remaining notes are on the crystal's structure and ground state.", "The gap of a halide in r²SCAN is typically 25 to 35% too narrow, by our tests.", "With spin–orbit coupling a gap in r²SCAN is usually too narrow, so it needn't be nearer the real one than the gap without."], "caution": "Some of these results are doubtful; see the notes after them.", "structure": {"cell": {"a": 5.262, "c": 14.37}, "sites": [["Zn", "3a", 0, 0, 0], ["Te", "3b", 0, 0, 0.5], ["F", "18f", 0.0064, 0.3725, 0.749]], "relaxed_in": "r²SCAN", "starting_structure": "a calculated one, made by putting other elements into a structure from the Materials Project or the Crystallography Open Database and relaxing it with the learned potential PET-OMat"}, "values": {"bulk_modulus_GPa": 19.2, "shear_modulus_GPa": 20.3, "young_modulus_GPa": 44.9, "poisson_ratio": 0.11, "elastically_stable": true, "elastic_constants_GPa": {"C11": 38.4, "C12": -7.0, "C13": 20.1, "C33": 65.1, "C44": 34.1, "C14": -15.6, "C15": -3.1}, "density_g_per_cm3": 4.44, "hydrostatic_bulk_modulus_GPa": 15.2, "bulk_modulus_bounds_GPa": [15.2, 23.1], "shear_modulus_bounds_GPa": [15.1, 25.4], "universal_anisotropy_index": 4.0, "bulk_over_shear_modulus": 0.95, "young_moduli_along_x_y_z_GPa": [23.4, 23.4, 39.4], "linear_compressibilities_along_x_y_z_per_TPa": [36.4, 36.4, -7.12], "longitudinal_sound_speed_km_per_s": 3.23, "transverse_sound_speed_km_per_s": 2.14, "mean_sound_speed_km_per_s": 2.34, "debye_temperature_K": 286, "minimum_lattice_thermal_conductivity_W_per_m_K": 0.71}, "ground_state": {"method": "r²SCAN", "program": "dft", "energy_above_hull_meV_per_atom": 103, "magnetic_order": "none"}, "notes_on_the_results": {"notes": ["The crystal is so anisotropic that its polycrystal's moduli are only a rough guide."]}, "run_times": {"this_property": ["r²SCAN relaxation in a fixed cell for the elastic constants, 4 runs (8 atoms, 196 k-points): from 7 s (4 steps) to 16 s (5 steps) on 16 vCPUs (AMD EPYC), summing to 43 s.", "r²SCAN relaxation in a fixed cell for the elastic constants (8 atoms, 196 k-points, 1 step): 9 s on 4 vCPUs (AMD EPYC).", "Together these used 12 vCPU-minutes."]}}